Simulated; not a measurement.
{"formula": "CaAl2", "space_group": "Fd-3m", "property": "relaxed structure and ground state", "method": {"name": "BEEF-vdW", "program": "VASP 6.6.1", "in_general": "The crystal is relaxed with density functional theory in VASP, a plane-wave PAW code, using BEEF-vdW, a nonlocal van der Waals functional that was trained on molecules, solids and surfaces, with spin. DFT starts from a learned potential's guess (PET-MAD or PET-OMat) where that lies near the starting structure, and from the starting structure too where the guess goes far. A few collinear magnetic orders are tried wherever a moment survives, and the relaxation keeps the starting symmetry unless such an order lowers it. All this is at 0 K, for perfectly ordered crystals, without zero-point energy, spin–orbit coupling or a Hubbard U. VASP gives the energies, forces and stresses, and our own optimiser moves the atoms and the cell, with the stress corrected for the finite cutoff."}, "values": {"volume_Å3_per_atom": 21.21, "density_g_per_cm3": 2.45, "formation_energy_eV_per_atom": -0.319, "band_gap_eV": 0.0, "magnetic_order": "none"}, "structure": {"origin_choice": 2, "cell": {"a": 7.985}, "sites": [["Ca", "8a", 0.125, 0.125, 0.125], ["Al", "16d", 0.5, 0.5, 0.5]], "relaxed_in": "BEEF-vdW", "starting_structure": "a measured one from the Crystallography Open Database", "before_relaxation": {"space_group": "Fd-3m", "origin_choice": 2, "cell": {"a": 8.02}, "sites": [["Ca", "8a", 0.125, 0.125, 0.125], ["Al", "16d", 0.5, 0.5, 0.5]]}}, "measured": ["Measured at an unlisted temperature: a = 8.020 Å (Zeitschrift für Kristallographie 100, 540, 1939; COD 1010450). Cells that old were often given in kX units, and so may be 0.2% too short. The relaxed volume is 1.3% smaller."], "notes_on_the_results": {"notes": ["Relaxed CaAl₂: space group Fd-3m, 6 atoms in the primitive cell, 21.21 Å³ per atom, 2.45 g/cm³", "Neighbours: Ca has 12 Al at 3.31 Å and 4 Ca at 3.46 Å. Al has 6 Al at 2.82 Å and 6 Ca at 3.31 Å [icosahedron].", "Formation energy: −0.319 eV per atom, from fcc Ca (space group Fm-3m) and fcc Al (space group Fm-3m).", "Magnetism: no moments survive from a start with parallel spins.", "Band gap (BEEF-vdW): none, so it is a metal. The density of states at the Fermi level, averaged over about 0.1 eV, is 0.46 per eV per atom."]}, "run_times": {"this_calculation": ["VASP, BEEF-vdW single point, 2 runs (6 atoms): 20 s (7×7×7 k-mesh) and 35 s (4×4×4 k-mesh, spin-polarised, light settings) on 16 vCPUs (AMD EPYC).", "The learned potential PET-OMat, finite-difference Hessian to precondition DFT's relaxation (6 atoms): 9 s on 4 vCPUs (AMD EPYC).", "VASP, BEEF-vdW relaxation (6 atoms, 6×6×6 k-mesh, 3 steps): 56 s on 16 vCPUs (Intel Xeon).", "VASP, BEEF-vdW single point with band energies (6 atoms, 7×7×7 k-mesh, bands at 45 k-points): 22 s on 16 vCPUs (AMD EPYC).", "Together these used 36 vCPU-minutes."]}}